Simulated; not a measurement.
{"formula": "In4Te3", "space_group": "Pnnm", "property": "an insulator's band gap by Slater's half-occupation idea, a semilocal stand-in for GW", "method": {"name": "the DFT-1/2 method, starting from the crystal as relaxed in r²SCAN+rVV10", "program": "VASP 6.6.1; Quantum ESPRESSO 7.5 for the free atoms' tabulated potentials", "run_in": "PBEsol-1/2", "in_general": "Ferreira, Marques and Teles's method (2008) adds to PBEsol the change in an atom's potential on losing half an electron, cut off to give the widest gap. It is self-consistent, without spin–orbit coupling. Against Tran and Blaha's measured gaps (2017), ours average 0.3 eV too wide for 32 semiconductors (at worst 1.0), and too narrow for five wide-gap oxides (0.5), seven wide-gap halides (1.0), and copper(I) oxide and halides (0.9). Quantum ESPRESSO's atomic code gives that change in the potential, and VASP the levels. Our own scripts trim the change, add it to the PAW data, choose the shells and radii, and find the band edges.", "caveats": ["Its base functional and its rule for d shells were kept here partly because the alternatives overshot measured gaps further, and this crystal may have been among those compared."]}, "caution": "Some of these results are doubtful; see the notes after them.", "values": {"band_gap_in_PBEsol-1/2_in_eV": 0.35, "excess_of_the_least_direct_gap_over_the_band_gap_in_PBEsol-1/2_in_eV": 0}, "structure": {"cell": {"a": 12.838, "b": 15.713, "c": 4.454}, "sites": [["In", "4g", 0.0257, 0.1852, 0], ["In", "4g", 0.1063, 0.4292, 0], ["In", "4g", 0.1456, 0.0375, 0], ["In", "4g", 0.1554, 0.7145, 0], ["Te", "4g", 0.3525, 0.4241, 0], ["Te", "4g", 0.3598, 0.0961, 0], ["Te", "4g", 0.3628, 0.7758, 0]], "relaxed_in": "r²SCAN+rVV10", "starting_structure": "a measured one from the Crystallography Open Database"}, "notes_on_the_results": {"notes": ["Band gap in PBEsol-1/2, by VASP, on the structure that r²SCAN+rVV10 gave: 0.35 eV, direct, at Γ.", "In plain PBEsol, the valence top's projection on the atoms' orbitals is 41% Te p, 33% In s and 16% In p. Half an electron was taken from each of Te 5p and In 5s.", "The radii were scanned on a coarser k-mesh, where plain PBEsol gives a gap of 0.20 eV. Each shell was scanned with the other kept shells corrected. With Te 5p's potential cut off at 1.77, 2.07 and 2.42 Å, the gap is 0.30, 0.34 and 0.27 eV, against 0.21 without it, so 2.02 Å was taken, at the peak of a curve through those. With In 5s's potential cut off at 0.55, 0.64 and 0.75 Å, the gap is 0.34, 0.35 and 0.34 eV, against 0.33 without it, so 0.64 Å was taken.", "With the correction, the projection is 45% In s, 38% Te p and 12% In p at the valence top, and 55% In s, 18% Te p, 12% Te s and 12% In p at the conduction bottom. Both edges have much In s in them. The correction lowers all of a shell's orbitals alike, so the method is unreliable for such a gap.", "Band gap in r²SCAN+rVV10 itself, by our DFT code in the ground state: 0.33 eV, direct, at Γ."], "on_the_method": {"caveats": ["With the correction, the projection is 45% In s, 38% Te p and 12% In p at the valence top, and 55% In s, 18% Te p, 12% Te s and 12% In p at the conduction bottom. Both edges have much In s in them. The correction lowers all of a shell's orbitals alike, so the method is unreliable for such a gap."]}}, "run_times": {"this_calculation": ["VASP, PBEsol-1/2 ground state and band-edge search, with the coarser runs that choose the correction (28 atoms, 24 k-points): 99 min on 16 vCPUs (AMD EPYC)."]}}